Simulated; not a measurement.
{"conductor": "NiAl (CsCl type)", "space_group": "Pm-3m (221)", "shape": "a free-standing wire along [111]", "atoms_in_the_bare_cut's_repeat": "Al61Ni61", "nominal_diameter_nm_at_r²SCAN's_lattice": 1.92, "series": ["The wires of NiAl (CsCl type) along [111]"], "about": "The ballistic conductance counts the channels that are open along the current, with the atoms at rest. It's the most that this perfect periodic structure could pass, with ideal contacts, and isn't a resistivity: a real line conducts far less once it's longer than a mean free path, and roughness can scatter its surface's states most.", "method": "Plane-wave PAW DFT in VASP, in r²SCAN, PBEsol and RPBE, at 450 eV, with the datasets Al and Ni, about 11 Å of vacuum and no dipole correction. The structure is r²SCAN's, and in PBEsol and RPBE it's scaled evenly to that method's own bulk volume, without being relaxed again. The self-consistent run, which gives the work function, has a Gaussian smearing of 0.06 eV, and k-points that span 60 Å or more. In its fixed potential we took the bands and their slopes at 39 k-points in r²SCAN, on a mesh that is 3 times as fine near the Fermi level. Our own script then continued each level linearly across its cell of that mesh, found the chemical potential at 300 K, and averaged the number of open channels over the electrons' energies. The bulk's values are calculated likewise, along the same direction. The nominal diameter and cross-section are those of a cylinder that holds the conductor's atoms at the bulk's mean volume for an atom. The excess energy is at 0 K, over as much of the bulk crystal as its atoms make. 1 fΩ m² is 10⁻¹⁵ Ω m², and one quantum is 77.5 µS.", "structure_found_by": "Of the round cuts of about this diameter through the crystal, we took the one that breaks the fewest bonds for its girth and keeps near the formula, by a count of bonds and not by DFT. It keeps r²SCAN's bulk lattice along its axis, in the shortest repeat. PBEsol relaxed all its atoms, both as cut and from a shaken start with no symmetry. The shaken one ended no lower, to within 27 meV, so r²SCAN then relaxed the other. Longer repeats and other packings weren't searched, so it needn't be the lowest form, and a real wire might reconstruct or break up. r²SCAN's relaxation has 0.1 eV of smearing, and k-points that span 40 Å or more. With those it also tried a start with parallel moments and one with mixed signs. No moment of 0.1 μB stayed that lowers the cell by 3 meV, so the final runs start with no spin.", "tests": "Our sums gave free electrons' exact conductance within 1% in one, two and three dimensions, but they can miscount at a node or a small gap, usually upwards, unless the mesh there is very fine. Several metals' bulk conductances are within about 1% of those that a second code, our DFT code, gave by another method, and CoSi's and CuAl2's within 3%. A finer mesh moved most tested bulks' by at most about 1%. In six wires, of Cu, Ru, Mo, NiAl, CoSi and NbAs, a cutoff of 600 eV, 5 Å more vacuum or denser k-points in the self-consistent run moved r²SCAN's conductance by at most 1.3%, its excess energy by 0.2% and its work function by 0.09 eV (2%). Two other settings matter more. ", "lab_check": "The conductance hasn't been checked against measurements. The work functions missed our check, on 24 clean faces of ten elements, in films of 1.5 nm or more, against Derry, Kern and Worth's recommended values (as arXiv:1902.07811 quotes them). On average r²SCAN's were 0.28 eV (5.9%) off, PBEsol's 0.20 eV (4.2%) and RPBE's 0.41 eV (8.7%), mostly too low, where our mark was 5%. Their changes between faces were 38 to 43% off, against a mark of 35%, though about 89% had the right sign.", "results": {"r²SCAN": {"ballistic_conductance_along": {"[111]": {"in_quanta_of_2e2_over_h": 29.2, "per_area_of_the_cross_section_per_fOhm_m2": 0.784, "the_bulk's_per_fOhm_m2": 1.08, "over_the_bulk's": 0.725, "quanta_with_the_chemical_potential_shifted_by_eV": {"-0.2": 26.9, "-0.1": 23.7, "+0.1": 28.1, "+0.2": 29.7}, "conductivity_over_the_bulk's_if_all_states_had_one_lifetime": 0.457}}, "density_of_states_at_the_chemical_potential_per_eV_and_atom_of_the_conductor": 0.514, "the_bulk's_density_of_states": 0.391, "work_function_eV": 4.76, "excess_energy_eV_per_atom": 0.302, "excess_energy_per_nominal_surface_J_m2": 1.98}, "PBEsol": {"lengths_scaled_by": 1.0003, "ballistic_conductance_along": {"[111]": {"in_quanta_of_2e2_over_h": 29.1, "per_area_of_the_cross_section_per_fOhm_m2": 0.782, "the_bulk's_per_fOhm_m2": 1.08, "over_the_bulk's": 0.722, "quanta_with_the_chemical_potential_shifted_by_eV": {"-0.2": 27.7, "-0.1": 24.6, "+0.1": 28.9, "+0.2": 29.5}, "conductivity_over_the_bulk's_if_all_states_had_one_lifetime": 0.467}}, "density_of_states_at_the_chemical_potential_per_eV_and_atom_of_the_conductor": 0.533, "the_bulk's_density_of_states": 0.401, "work_function_eV": 4.75, "excess_energy_eV_per_atom": 0.306, "excess_energy_per_nominal_surface_J_m2": 2.0}, "RPBE": {"lengths_scaled_by": 1.0186, "ballistic_conductance_along": {"[111]": {"in_quanta_of_2e2_over_h": 29.9, "per_area_of_the_cross_section_per_fOhm_m2": 0.775, "the_bulk's_per_fOhm_m2": 1.05, "over_the_bulk's": 0.741, "quanta_with_the_chemical_potential_shifted_by_eV": {"-0.2": 27.1, "-0.1": 24.6, "+0.1": 31.1, "+0.2": 30.4}, "conductivity_over_the_bulk's_if_all_states_had_one_lifetime": 0.486}}, "density_of_states_at_the_chemical_potential_per_eV_and_atom_of_the_conductor": 0.564, "the_bulk's_density_of_states": 0.425, "work_function_eV": 4.57, "excess_energy_eV_per_atom": 0.252, "excess_energy_per_nominal_surface_J_m2": 1.59}}, "agreement_on_the_conductance_per_area": {"[111]": {"range_across_methods_as_percent_of_their_mean": 1, "it_is": "below the bulk's in every method"}}, "inside_the_wire": {"about": "In r²SCAN. The shares of the conductance along [111] weigh each state by its projections on the atoms' spheres, which favour d orbitals.", "a_bond_joins_atoms_of_the_ideal_cut_within_A": 2.97, "percent_of_the_bulk's_bonds_lost": 13, "mean_change_in_a_bond's_length_percent": -0.7, "widest_distance_across_between_nuclei_A": 18.4, "percent_of_atoms_that_lost_a_bond": 39, "percent_of_the_conductance_on_those": 43}, "structure_in_r²SCAN": {"repeat_A": [[4.9564, 0.0, 0.0]], "currents'_directions": {"[111]": [1.0, 0.0, 0.0]}, "atoms_A": [["Ni", 0.0, 7.425, 12.861], ["Al", 2.478, 7.425, 12.86], ["Ni", 3.296, 8.582, 14.864], ["Ni", 1.661, 9.738, 12.861], ["Ni", 1.661, 6.269, 14.864], ["Ni", 3.296, 8.582, 10.857], ["Ni", 3.296, 5.112, 12.86], ["Ni", 1.66, 6.268, 10.857], ["Al", 0.819, 8.581, 14.862], ["Al", 4.137, 9.736, 12.861], ["Al", 4.137, 6.269, 14.862], ["Al", 0.819, 8.581, 10.859], ["Al", 0.819, 5.114, 12.86], ["Al", 4.137, 6.269, 10.859], ["Ni", 0.0, 10.908, 14.872], ["Ni", 0.0, 7.425, 16.883], ["Ni", 0.0, 10.908, 10.849], ["Ni", 0.0, 3.942, 14.872], ["Ni", 0.0, 7.425, 8.838], ["Ni", 0.0, 3.942, 10.849], ["Al", 2.478, 10.904, 14.869], ["Al", 2.478, 7.425, 16.878], ["Al", 2.478, 7.425, 8.843], ["Al", 2.478, 3.946, 10.852], ["Al", 2.478, 10.904, 10.852], ["Al", 2.478, 3.946, 14.869], ["Ni", 1.622, 9.737, 16.865], ["Ni", 3.335, 12.049, 12.861], ["Ni", 3.335, 5.113, 16.865], ["Ni", 1.622, 9.737, 8.856], ["Ni", 1.622, 2.801, 12.86], ["Ni", 3.334, 5.113, 8.856], ["Al", 4.102, 9.733, 16.858], ["Al", 0.854, 12.041, 12.861], ["Al", 0.854, 5.117, 16.858], ["Al", 4.102, 2.809, 12.86], ["Al", 0.854, 5.117, 8.863], ["Al", 4.102, 9.733, 8.863], ["Al", 4.147, 13.226, 14.875], ["Ni", 3.293, 12.066, 16.873], ["Ni", 1.664, 13.22, 14.874], ["Ni", 3.293, 8.579, 18.886], ["Ni", 1.664, 13.22, 10.847], ["Ni", 1.664, 6.271, 18.886], ["Ni", 1.664, 2.784, 16.873], ["Ni", 3.293, 8.579, 6.835], ["Ni", 3.293, 1.63, 14.873], ["Ni", 1.664, 6.27, 6.835], ["Ni", 3.293, 1.63, 10.847], ["Ni", 1.664, 2.784, 8.848], ["Al", 0.809, 12.07, 16.878], ["Al", 0.809, 8.582, 18.892], ["Al", 4.147, 13.226, 10.846], ["Al", 4.147, 6.269, 18.892], ["Al", 0.81, 12.07, 8.844], ["Al", 4.147, 2.78, 16.877], ["Al", 0.809, 8.581, 6.829], ["Al", 0.81, 1.624, 14.875], ["Al", 4.147, 6.268, 6.829], ["Al", 0.809, 1.624, 10.846], ["Al", 4.147, 2.78, 8.843], ["Ni", 3.293, 12.066, 8.848], ["Ni", -0.07, 10.873, 18.832], ["Ni", 0.07, 3.977, 6.889], ["Al", 2.535, 14.328, 12.861], ["Al", 2.535, 3.973, 6.882], ["Ni", 0.07, 14.319, 12.861], ["Ni", 0.07, 3.978, 18.831], ["Ni", -0.07, 10.872, 6.89], ["Ni", -0.07, 0.531, 12.86], ["Al", 2.422, 10.877, 18.839], ["Al", 2.535, 3.974, 18.838], ["Al", 2.422, 0.522, 12.86], ["Al", 2.422, 10.876, 6.883], ["Ni", 0.0, 14.321, 16.843], ["Ni", 0.0, 7.426, 20.823], ["Ni", 0.0, 14.321, 8.879], ["Ni", 0.0, 0.529, 16.842], ["Ni", 0.0, 7.424, 4.898], ["Ni", 0.0, 0.529, 8.878], ["Al", 2.478, 14.484, 16.937], ["Al", 2.478, 7.425, 21.012], ["Al", 2.478, 14.484, 8.785], ["Al", 2.478, 7.425, 4.709], ["Al", 2.478, 0.366, 8.784], ["Al", 2.478, 0.366, 16.936], ["Ni", 1.621, 13.17, 18.81], ["Ni", 3.335, 15.449, 14.862], ["Ni", 1.621, 9.705, 20.81], ["Ni", 3.335, 15.449, 10.86], ["Ni", 3.335, 5.146, 20.81], ["Ni", 1.622, 13.17, 6.912], ["Ni", 3.335, 1.68, 18.809], ["Ni", 1.622, 9.704, 4.911], ["Ni", 1.622, -0.599, 14.861], ["Ni", 3.336, 5.145, 4.911], ["Ni", 1.622, -0.599, 10.859], ["Ni", 3.336, 1.68, 6.911], ["Al", 4.106, 13.326, 18.938], ["Al", 0.849, 15.638, 14.933], ["Al", 4.106, 9.738, 21.01], ["Al", 0.85, 15.638, 10.788], ["Al", 0.849, 5.113, 21.01], ["Al", 4.107, 13.326, 6.784], ["Al", 4.107, 9.737, 4.711], ["Al", 0.85, 5.112, 4.711], ["Al", 4.107, -0.788, 10.788], ["Al", 0.85, 1.524, 6.783], ["Al", 0.85, 1.524, 18.937], ["Al", 4.107, -0.788, 14.932], ["Al", 4.175, 16.628, 12.861], ["Ni", 3.214, 11.947, 20.694], ["Ni", 1.741, 16.468, 12.861], ["Ni", 1.741, 2.904, 20.692], ["Ni", 3.215, 11.946, 5.029], ["Ni", 3.215, -1.618, 12.86], ["Ni", 1.742, 2.903, 5.027], ["Al", 0.781, 12.027, 20.831], ["Al", 4.175, 2.824, 20.831], ["Al", 0.782, 12.026, 4.89], ["Al", 0.782, -1.778, 12.86], ["Al", 4.175, 2.823, 4.89]]}, "run_times": ["r²SCAN relaxation of a bulk crystal, in VASP, 2 runs (2 atoms): 11 to 27 s each on 16 vCPUs (AMD EPYC).", "r²SCAN bands of a bulk crystal, in VASP (2 atoms): 209 s on 16 vCPUs (AMD EPYC).", "PBEsol relaxation of a bulk crystal, in VASP, 2 runs (2 atoms): 7 to 8 s each on 16 vCPUs (AMD EPYC).", "PBEsol bands of a bulk crystal, in VASP (2 atoms): 84 s on 16 vCPUs (AMD EPYC).", "RPBE relaxation of a bulk crystal, in VASP, 2 runs (2 atoms): 8 to 10 s each on 16 vCPUs (AMD EPYC).", "RPBE bands of a bulk crystal, in VASP (2 atoms): 85 s on 16 vCPUs (AMD EPYC).", "PBEsol relaxation of a wire, in VASP, 2 runs (122 atoms): 11,630 to 16,523 s each on 32 vCPUs (AMD EPYC).", "r²SCAN relaxation of a wire, in VASP (122 atoms): 13,700 s on 32 vCPUs (Intel Xeon).", "r²SCAN single point of a wire, in VASP, 2 runs (122 atoms): 11,957 to 12,275 s each on 32 vCPUs (AMD EPYC).", "r²SCAN bands of a wire, in VASP (122 atoms): 34,044 s on 32 vCPUs (AMD EPYC).", "r²SCAN single point of a bulk crystal, in VASP (2 atoms): 45 s on 16 vCPUs (AMD EPYC).", "PBEsol bands of a wire, in VASP (122 atoms): 35,231 s on 32 vCPUs (AMD EPYC).", "PBEsol single point of a bulk crystal, in VASP (2 atoms): 23 s on 16 vCPUs (Intel Xeon).", "RPBE bands of a wire, in VASP (122 atoms): 36,995 s on 32 vCPUs (Intel Xeon).", "RPBE single point of a bulk crystal, in VASP (2 atoms): 45 s on 16 vCPUs (AMD EPYC)."]}